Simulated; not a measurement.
{"film": "amorphous SiOCN with 11% H", "guest": "Ag", "charge": "0", "method": "Plane-wave PAW DFT in our DFT code, at Γ, in fixed periodic cells with one added atom of the guest. Many starts were proposed by a learned potential, and r²SCAN found every structure here, with a cutoff of 330 eV, coarse grids and a held total spin. Energies are single points at those structures, with a free spin and the program's search for lower electronic states, in r²SCAN, r²SCAN+rVV10 and PBEsol at 570 eV, and in HSE06 and DD-PBE0 at 510 eV. (The cutoffs are smooth, and the program's warnings quote their upper ends, 10% higher.) Another method may prefer another site, spin or path than r²SCAN's. DD-PBE0 is PBE0 with 1/ε∞ of exact exchange, here 0.36. A full shell with a wide gap was tested for a magnetic state only in r²SCAN. There is no spin–orbit coupling, and no thermal or zero-point term. A cell's highest filled and lowest empty Kohn–Sham levels are given where they lie at the guest, shifted for its images, which can put them outside the gap.", "cells": "The film is modelled by 5 periodic cells, with no surface, which were chosen from 12 for a low energy and a wide gap. Each was built from chosen groups, with no dangling bond, by Wooten, Winer and Weaire's bond switching on our own rough springs, at a chosen 2.25 g/cm³, so its chemistry is assumed, and a deposited film has more defects. The learned potential PET-MAD-S 1.6 then relaxed each, with or without a brief anneal, and kept whichever of 40 or more local disturbances lowered it, and r²SCAN+rVV10 relaxed it to zero stress. This record uses 3 of them.", "check_against_measurements": "This film and charge haven't been checked. In the method's main check, which it missed, singly charged ions' barriers in SiO₂ and As₂Se₃ were about a quarter too low. Six looser comparisons were from 56% too low to 31% too high, and four disputed or doubtful measurements were missed by factors of 2 to 9.", "known_errors": "Cells' barriers scatter by a median 21% of their mean. A missed chain leaves a barrier too high, and a missed site too low. Searched twice as hard from another seed, 11 barriers under 2.8 eV moved by a mean of 7% (37% at worst). Higher ones are usually too high: 11 moved by a mean of 12% (39% at worst), mostly downwards. The RPA, at r²SCAN's structures, differed from 113 full shells' barriers by a mean of 4%, and VASP's r²SCAN from 14 barriers by 1%. In cells four times as large, 9 barriers at charge +1 moved by a mean of 1.4%, and 3 other saddles weren't found again. Real films have rarer and deeper traps, and other defects, than a few small cells do.", "film_alone": {"atoms_in_a_cell": {"Si": 40, "O": 40, "N": 18, "C": 10, "H": 14}, "density_g_per_cm3": 2.35, "r²SCAN_permittivity_at_Γ_as_a_median_of_three_cells": {"static": 4.79, "optical": 2.75}, "gap_at_Γ_eV": {"r²SCAN": 4.75, "r²SCAN+rVV10": 4.66, "PBEsol": 4.15, "HSE06": 5.63, "DD-PBE0": 7.36}}, "definitions": "A cell's barrier is the highest top on the lowest chain of hops found that takes the guest from its lowest site to a site at least 10 Å away, and counts from the lowest site. The search, in r²SCAN, pulled the guest from the low sites in many directions, ran elastic bands between some of them, converged the saddles that mattered, and relaxed to both sides of each. The other methods were run only at the first site and r²SCAN's one or two highest tops, so they can miss their own highest. It's that atom's own barrier, with no field and no other defect. The charge is the whole cell's, and the barrier has no correction for its images. The film's strain energy is that of its atoms as they stand, with the guest taken away, over the untouched film. Its lasting change compares the last site with the first, each emptied and relaxed. Two of the film's atoms count as bonded up to 0.33 Å over their covalent radii's sum, unless both are Si, Ge, B or P and they share two or more N, O or C neighbours. A bond is listed as broken or made only if their distance also changes by over 0.5 Å, and a metal's contacts with metals, Si or Ge aren't listed.", "this_charge's_mean_energy_over_the_stablest_at_mid-gap_eV": {"r²SCAN": 0.24, "HSE06": 0.48}, "mean_barrier_eV": {"r²SCAN": 1.05, "r²SCAN+rVV10": 1.02, "PBEsol": 0.93, "HSE06": 1.12, "DD-PBE0": 1.15}, "methods_spread_percent_of_r²SCAN's": 21, "methods_agree_on_the_cells'_order": true, "rates": {"about": "log₁₀ of the rate a second of such a move, from each method's mean barrier, with an assumed prefactor of 10¹³ a second, no field, and the film and the charge unchanged. An error of 0.2 eV is 1.5 powers of ten at 400 °C.", "100 °C": {"r²SCAN": -1.2, "r²SCAN+rVV10": -0.8, "PBEsol": 0.4, "HSE06": -2.1, "DD-PBE0": -2.5, "r²SCAN's_slowest_and_fastest_cells": [-11.3, 7.1]}, "400 °C": {"r²SCAN": 5.1, "r²SCAN+rVV10": 5.4, "PBEsol": 6.0, "HSE06": 4.6, "DD-PBE0": 4.4, "r²SCAN's_slowest_and_fastest_cells": [-0.5, 9.7]}}, "by_cell": {"cell 1": {"search": "174 pulls and 2 bands met 27 sites and 4 converged saddles, in 4,163 force calls, of which the last 3,748 gained little or nothing.", "barrier_eV": {"r²SCAN": 0.44, "r²SCAN+rVV10": 0.43, "PBEsol": 0.43, "HSE06": 0.46, "DD-PBE0": 0.46}, "r²SCAN": {"lowest_site": {"film's_bonds_changed": "none", "neighbours_Å": "N 2.67", "guest's_Bader_charge_e": 0.1, "cell's_moment_μB": 1.0, "guest's_Hirshfeld_moment_μB": 0.57, "highest_filled_level": {"over_the_film's_valence_edge_eV": 2.77, "share_on_the_guest": 0.56}, "lowest_empty_level": {"over_the_film's_valence_edge_eV": 3.68, "share_on_the_guest": 0.5}, "film's_strain_energy_eV": 0.06, "atoms_within_3.6_Å_of_the_guest_xyz": "N 0.93 2.08 -1.38; O 1.38 -2.39 0.54; O -1.58 2.27 -0.99; H 2.31 0.87 1.67; Si 1.78 -1.60 1.96; H 1.79 1.82 -1.85; Si -0.57 2.13 -2.29; N -0.08 1.29 3.00; O 0.68 3.04 1.22; O -2.15 -0.77 2.56; C 2.85 -0.04 1.93; Si -0.88 -0.20 3.40"}, "highest_top": {"distance_from_the_lowest_site_Å": 2.8, "film's_bonds_changed_since_then": "none", "neighbours_Å": "H 2.32, O 2.52", "guest's_Bader_charge_e": 0.11, "cell's_moment_μB": 1.0, "guest's_Hirshfeld_moment_μB": 0.56, "highest_filled_level": {"over_the_film's_valence_edge_eV": 3.18, "share_on_the_guest": 0.51}, "lowest_empty_level": {"over_the_film's_valence_edge_eV": 4.01, "share_on_the_guest": 0.45}, "film's_strain_energy_eV": 0.06, "atoms_within_3.6_Å_of_the_guest_xyz": "H -1.50 -0.97 -1.48; O 0.66 -1.16 2.14; O 1.22 2.00 -1.43; N 0.69 2.77 1.00; O -1.34 2.52 -0.98; Si 0.19 2.99 -0.63; H -0.41 -2.20 -2.09; C -1.46 -2.02 -1.81; O -0.68 -3.04 0.90; Si -0.02 -2.66 2.33; Si -1.81 -3.05 -0.27; Si 1.92 -0.54 2.99"}, "hops": [{"top_eV": 0.44, "neighbours_at_the_top_Å": "H 2.32, O 2.52", "next_site_eV": 0.03, "neighbours_there_Å": "O 2.64", "guest_moves_Å": 5.3, "film's_largest_move_Å": 0.1, "lesser_sites_passed": 1}, {"top_eV": 0.2, "neighbours_at_the_top_Å": "none (the nearest is H at 2.36)", "next_site_eV": 0.05, "neighbours_there_Å": "none (the nearest is H at 2.88)", "guest_moves_Å": 6.3, "film's_largest_move_Å": 0.2, "lesser_sites_passed": 2}, {"top_eV": 0.17, "neighbours_at_the_top_Å": "N 2.62, O 2.71", "next_site_eV": 0.01, "neighbours_there_Å": "none (the nearest is O at 2.75)", "guest_moves_Å": 3.9, "film's_largest_move_Å": 0.1}], "film's_bonds_changed_at_the_end": "none", "lasting_change_in_the_film_eV": 0.0}}, "cell 2": {"search": "167 pulls and 7 bands met 27 sites and 7 converged saddles, in 4,445 force calls, of which the last 3,596 gained little or nothing.", "barrier_eV": {"r²SCAN": 0.9, "r²SCAN+rVV10": 0.85, "PBEsol": 0.7, "HSE06": 1.11, "DD-PBE0": 1.1}, "r²SCAN": {"lowest_site": {"film's_bonds_changed": "none", "neighbours_Å": "N 2.56", "guest's_Bader_charge_e": 0.03, "cell's_moment_μB": 1.0, "guest's_Hirshfeld_moment_μB": 0.68, "highest_filled_level": {"over_the_film's_valence_edge_eV": 2.25, "share_on_the_guest": 0.63}, "lowest_empty_level": {"over_the_film's_valence_edge_eV": 3.4, "share_on_the_guest": 0.57}, "film's_strain_energy_eV": 0.04, "atoms_within_3.6_Å_of_the_guest_xyz": "N 0.51 -0.02 2.51; H -1.14 -0.16 -3.07; Si 0.74 -1.73 2.74; H 2.02 -1.84 -1.93; O -2.51 2.08 -1.01; H 2.46 -2.24 1.19; Si 2.03 0.83 2.78"}, "highest_top": {"distance_from_the_lowest_site_Å": 6.2, "film's_bonds_changed_since_then": "none", "neighbours_Å": "O 2.34, O 2.60", "guest's_Bader_charge_e": 0.16, "cell's_moment_μB": 1.0, "guest's_Hirshfeld_moment_μB": 0.48, "highest_filled_level": {"over_the_film's_valence_edge_eV": 3.16, "share_on_the_guest": 0.43}, "film's_strain_energy_eV": 0.18, "atoms_within_3.6_Å_of_the_guest_xyz": "O 0.68 1.15 -1.92; H -2.02 1.15 0.70; H 1.35 -0.99 1.90; H 2.34 0.20 1.11; O -0.83 -1.85 1.62; H -2.04 1.34 -1.44; C -2.65 0.38 1.15; Si -1.62 -0.60 2.36; H -2.89 -0.32 0.35; C 2.40 -0.71 1.72; Si 1.98 0.27 -2.44; O 2.98 0.16 -1.12; O 2.01 -2.42 -0.66; O -0.50 0.18 3.25; H 2.20 2.73 -0.09; Si -0.36 1.93 -2.93; C -1.93 2.30 -1.96"}, "hops": [{"top_eV": 0.9, "neighbours_at_the_top_Å": "O 2.34, O 2.60", "next_site_eV": 0.26, "neighbours_there_Å": "O 2.58", "guest_moves_Å": 8.3, "film's_largest_move_Å": 0.2, "lesser_sites_passed": 3}, {"top_eV": 0.63, "neighbours_at_the_top_Å": "H 2.13, H 2.34, N 2.40", "next_site_eV": 0.0, "neighbours_there_Å": "N 2.56", "guest_moves_Å": 6.0, "film's_largest_move_Å": 0.2, "lesser_sites_passed": 1}], "film's_bonds_changed_at_the_end": "none", "lasting_change_in_the_film_eV": 0.0}}, "cell 3": {"search": "372 pulls and 22 bands met 83 sites and 21 converged saddles, in 13,499 force calls, of which the last 3,851 gained little or nothing.", "barrier_eV": {"r²SCAN": 1.8, "r²SCAN+rVV10": 1.77, "PBEsol": 1.65, "HSE06": 1.79, "DD-PBE0": 1.88}, "r²SCAN": {"lowest_site": {"film's_bonds_changed": {"broken": {"Si–C": 1}}, "neighbours_Å": "C 2.18, Si 2.37", "guest's_Bader_charge_e": 0.1, "cell's_moment_μB": 1.0, "guest's_Hirshfeld_moment_μB": 0.25, "highest_filled_level": {"over_the_film's_valence_edge_eV": 1.62, "share_on_the_guest": 0.29}, "lowest_empty_level": {"over_the_film's_valence_edge_eV": 2.72, "share_on_the_guest": 0.26}, "film's_strain_energy_eV": 2.22, "atoms_within_3.6_Å_of_the_guest_xyz": "C -0.87 -0.84 -1.82; Si -1.13 1.65 1.28; H -1.71 -0.20 -2.05; H -1.18 -1.85 -1.56; O 1.90 -0.74 -1.85; Si 0.60 -0.67 -2.86; O -1.08 1.02 2.83; N 2.37 0.45 2.25; O -0.53 3.14 0.88; O -2.67 2.14 1.02; O 0.48 -1.13 3.37"}, "highest_top": {"distance_from_the_lowest_site_Å": 1.3, "film's_bonds_changed_since_then": "none", "neighbours_Å": "C 2.29, Si 2.58", "guest's_Bader_charge_e": 0.05, "cell's_moment_μB": 1.0, "guest's_Hirshfeld_moment_μB": 0.52, "highest_filled_level": {"over_the_film's_valence_edge_eV": 2.91, "share_on_the_guest": 0.49}, "lowest_empty_level": {"over_the_film's_valence_edge_eV": 3.9, "share_on_the_guest": 0.22}, "film's_strain_energy_eV": 1.19, "atoms_within_3.6_Å_of_the_guest_xyz": "C -0.74 1.34 -1.71; Si -0.90 2.37 0.47; H -1.70 0.85 -1.78; O -0.80 1.84 2.05; O 1.92 0.47 -2.17; H -0.59 -2.45 1.74; Si 0.51 0.69 -2.99; O 0.67 -0.12 3.10; H -0.88 2.38 -2.02; Si -0.78 0.67 3.22; O 3.35 -0.70 0.68; O -3.23 -0.99 0.91; N 2.48 1.61 1.95"}, "hops": [{"top_eV": 1.8, "neighbours_at_the_top_Å": "C 2.29, Si 2.58", "next_site_eV": 0.88, "neighbours_there_Å": "none (the nearest is O at 2.80)", "guest_moves_Å": 3.9, "film's_largest_move_Å": 1.8, "lesser_sites_passed": 1}, {"top_eV": 1.08, "neighbours_at_the_top_Å": "H 2.31, O 2.58, O 2.68", "next_site_eV": 0.8, "neighbours_there_Å": "N 2.58", "guest_moves_Å": 7.8, "film's_largest_move_Å": 0.4, "lesser_sites_passed": 4}], "film's_bonds_changed_at_the_end": {"made": {"Si–C": 1}}, "lasting_change_in_the_film_eV": 0.0}}}, "run_times": ["further relaxations at one charge, in r²SCAN at the searches' cutoff, in our DFT code, 3 runs (123 atoms): 83 to 103 s each on one H100.", "a stretch of the search for hops, in r²SCAN at the searches' cutoff, in our DFT code, 3 runs (123 atoms): 822 to 2,644 s each on one H100.", "single points in r²SCAN, with the search for lower states, in our DFT code, 6 runs (122 to 123 atoms): 90 to 424 s each on 8 vCPUs (AMD EPYC 9755).", "single points in r²SCAN, then r²SCAN+rVV10, then PBEsol, with the search for lower states, in our DFT code, 6 runs (123 atoms): 201 to 241 s each on 8 vCPUs (AMD EPYC 9755).", "single points in HSE06, then DD-PBE0, with the search for lower states, in our DFT code, 6 runs (123 atoms): 25 to 38 s each on one H100.", "relaxations of the film with the guest taken out, in r²SCAN at the searches' cutoff, in our DFT code, 3 runs (122 atoms): 86 to 255 s each on 4 vCPUs (AMD EPYC 9755).", "bands that could complete a lower chain, in r²SCAN at the searches' cutoff, in our DFT code (123 atoms): 99 s on one H100."]}